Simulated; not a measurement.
{"fragment": "CHCHCCH(O)CH2CHCC", "formula": "C8H6O", "face": "Rh(100)", "about": "Part of a network of reactions for the thermal atomic layer deposition of Rh on itself. The slab was cut from the crystal at rev-vdW-DF2's lattice (a = 3.811 Å), and is 7.6 Å thick, with its lowest 60% of atoms held. In rev-vdW-DF2 its surface energy is 14% above that of the lowest face that was tried, (111). In rev-vdW-DF2's tests of this slab with Cl, CO and an adatom, a finer k-mesh than the energies' moved an energy of adsorption by up to 0.01 eV (0.6%), a wider cell (where the site was the same) by 0.007 eV (0.4%), and more held layers by 0.02 eV (1.1%), where the percentages are of those energies' mean size.", "method": "Plane-wave PAW DFT. rev-vdW-DF2 made the structures and vibrations, from starts that learned potentials proposed, and r²SCAN+rVV10, optB88-vdW and RPBE are single points on those structures. optB88-vdW is close kin to rev-vdW-DF2, so their agreement shows little, and RPBE has no dispersion, so it binds large fragments too weakly. A star marks what is adsorbed. Each fragment is alone in its cell on a clean face, where a film that grows is crowded and rough. Energies are electronic, with no zero-point energy unless they say so. The slab is Rh80, with its lowest 48 atoms held, in a cell of 1.16 nm² by 25 Å, with a dipole correction. Its k-mesh is 2×2 shifted for structures and 3×3 for energies, which are extrapolated from a Gaussian smearing of 0.2 eV. Each energy had a search for lower electronic states. rev-vdW-DF2's also tested for a magnet, and the other methods have spin only where it found one. Free molecules and solids were relaxed in rev-vdW-DF2 too, in cells and meshes of their own, and each method has one cutoff for them and the slab. Atoms count as bonded within 1.22 times the sum of their covalent radii plus 0.1 Å, and hollows of different stacking aren't told apart. Wavenumbers are with the slab held still, so by the reduced mass the stretch of a bond to one of its atoms is too low, by up to about half where that atom is much the lighter.", "search": "The learned potential PET-MAD relaxed 112 starts, which were made by docking it at random sites. It then tried 96 changes to the lowest. Another learned potential relaxed 144 more starts. DFT relaxed 5 of the proposed structures.", "known_errors": ["Against 9 binding energies of H, O and small molecules on Ru, Rh and Ir, derived from measurements, the mean absolute error was 0.33 eV (29% of the mean size) in rev-vdW-DF2, 0.49 (43%) in r²SCAN+rVV10, 0.33 (29%) in optB88-vdW and 0.29 (25%) in RPBE. In rev-vdW-DF2, all of them were too strong. RPBE's error is mostly that of NH₃ and two alkanes, which it binds too weakly or not at all. In rev-vdW-DF2, 7 differences between them of over 0.2 eV (0.61 on average) were 25% off, and 100% had the right sign. So rev-vdW-DF2 missed our pass mark (0.2 eV and 25%, with differences under 50% off and 85% right in sign). Trends between faces are barely tested. No measured case had a halogen, a precursor or a large ligand, or was on Mo or a compound.", "A random 75 early fragments were searched again, about three times as hard and from another seed. In rev-vdW-DF2 that found a state over 0.1 eV lower (3% of a mean formation energy) in 6 of them, by at most 0.8 eV. The larger ones among them had had about 50 to 65 starts on PET-MAD, where later ones have 112."], "first_starts_that_became_something_else_on_PET-MAD": {"CHCHCC(O)CH2CHCC* + H*": 13, "cyclo[C(CHCH)CH(CH2CHCC)O]*": 9, "cyclo[C(CHCH)CCCHCH2CH(O)]*": 4, "CCHCCH(O)CH2CHCC* + H*": 3, "others": 17}, "formation_energy_eV": {"reaction": "8 CH4(g) + H2O(g) → CHCHCCH(O)CH2CHCC* + 14 H2(g)", "rev-vdW-DF2": 7.73, "r²SCAN+rVV10": 8.35, "optB88-vdW": 7.82, "RPBE": 11.11, "range": "3.38 eV, 39% of their mean size (0.62 eV without RPBE)", "signs": "agree"}, "in_rev-vdW-DF2": {"bonded": "C to 3 Rh; C to 2 Rh (×3); C to 1 Rh (×2); O to 2 Rh", "bonds_to_the_slab_Å": {"C1–Rh(s)": [1.92, 1.92, 2.54], "C2–Rh(s)": [2.03, 2.12], "C3–Rh(s)": [2.21], "O10–Rh(s)": [2.07, 2.11], "C11–Rh(s)": [2.05, 2.06], "C12–Rh(s)": [2.4], "C14–Rh(s)": [2.0, 2.11]}, "own_bonds_Å": {"C1–C2": 1.38, "C2–C3": 1.41, "C3–C5": 1.5, "C5–C8": 1.52, "C8–O10": 1.46, "C8–C11": 1.53, "C11–C12": 1.44, "C12–C14": 1.42}, "bader_charge_e": -1.21, "bader_charges_e": {"C1": -0.27, "C2": -0.22, "C3": -0.04, "C5": 0.06, "C8": 0.45, "O10": -0.91, "C11": -0.19, "C12": -0.06, "C14": -0.22}, "work_function_eV": {"clean": 5.37, "with_it": 4.5}, "d_band_centre_of_the_bonded_atoms_when_clean_eV": -1.69, "largest_move_of_a_slab_atom_Å": 0.35, "wavenumbers_cm-1": "143 157 222 228 266 299 344 350 357 390 423 434 486 498 508 543 581 624 728 740 803 830 860 890 942 951 1014 1087 1131 1143 1194 1203 1239 1260 1308 1335 1366 1394 1468 2880 2893 2954 2961 2988 3004", "poses_and_their_eV_above_it_on_the_structures_mesh": [["C to 3 Rh; C to 2 Rh (×3); C to 1 Rh (×2); O to 2 Rh", 0.0], ["C to 4 Rh; C to 2 Rh (×3); O to 2 Rh; C to 1 Rh", 0.01], ["C to 4 Rh; C to 2 Rh (×3); C to 1 Rh (×2); O to 2 Rh", 0.01], ["C to 3 Rh; C to 2 Rh (×3); C to 1 Rh (×2); O to 2 Rh", 0.13], ["C to 3 Rh; C to 2 Rh (×3); C to 1 Rh (×2); O to 1 Rh", 0.16]], "structure_Å": "C1 0.00 0.00 1.10; C2 1.28 0.00 1.61; C3 2.03 0.95 2.35; H4 1.46 1.75 2.82; C5 3.25 0.53 3.11; H6 2.90 0.15 4.09; H7 3.91 1.39 3.33; C8 4.12 -0.55 2.48; H9 4.76 -0.98 3.27; O10 5.05 0.04 1.52; C11 3.48 -1.69 1.69; C12 3.77 -3.04 2.11; H13 4.44 -3.16 2.98; C14 3.11 -4.19 1.61; H15 3.11 -5.10 2.24; Rh(s) -0.83 -1.40 0.08; Rh(s) -0.86 1.38 0.07; Rh(s) 1.96 -1.42 0.33; Rh(s) 1.96 1.41 0.18; Rh(s) 4.66 -1.41 0.04; Rh(s) 4.59 1.42 0.05; Rh(s) 4.61 -4.10 0.13; Rh(s) 1.85 -4.08 0.07"}, "run_times": ["a search for a fragment's poses with the learned potential PET-MAD (95 atoms): 752 s on 16 vCPUs (AMD EPYC).", "relaxations with a learned potential, and not DFT (95 atoms): 29 s on one shared H100.", "rev-vdW-DF2 relaxation of a slab, 6 runs (80 to 95 atoms): 67 to 355 s each on 16 vCPUs (Intel Xeon).", "rev-vdW-DF2 single point on a slab, with a search for lower electronic states, 4 runs (80 to 95 atoms): 36 to 509 s each on 16 vCPUs (AMD EPYC).", "r²SCAN+rVV10 single point on a slab, with a search for lower electronic states, 2 runs (80 to 95 atoms): 157 to 237 s each on 16 vCPUs (AMD EPYC).", "optB88-vdW single point on a slab, with a search for lower electronic states, 2 runs (80 to 95 atoms): 129 to 141 s each on 16 vCPUs (Intel Xeon).", "RPBE single point on a slab, with a search for lower electronic states, 2 runs (80 to 95 atoms): 58 to 153 s each on 16 vCPUs (AMD EPYC, Intel Xeon).", "rev-vdW-DF2 force constants of an adsorbate by finite differences in the DFT code, 3 runs (95 atoms): 872 to 1,953 s each on 16 vCPUs (AMD EPYC, Intel Xeon)."]}